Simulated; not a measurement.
{"formula": "TaV2Pt", "space_group": "Ama2", "property": "orbital make-up of the electronic states", "method": {"name": "r²SCAN, with Löwdin's projections of the states", "program": "our DFT code", "known_error": "In our tests on 61 crystals, our DFT code and VASP agreed within 0.05 eV on a centre and 1 point on a share nine times in ten, but another choice of orbitals often changes a share by 10 to 60% of itself, and typically moves a centre by 0.1 eV, or by 0.3 for an early metal's d and 0.7 for a metal's p."}, "notes": ["Our DFT code projects the states on free atoms' orbitals, made orthogonal by Löwdin's method, and our own script averages over energy, so counts and shares are approximate.", "A shell's centre is the mean energy of the middle 80% of its filled states, over all its element's atoms, and its marks are the means around their 10% and 90% points. Its count includes its share of the bonds, so a formally empty shell has one too.", "Energies are from the Fermi level, and states are counted down to −12 eV, or −17 for Ta 5d and V 3d. A shell may have gaps between its marks, so its centre is a mean and needn't be a level. Weight in a distant band can pull a mark far out, and the centre too.", "Densities of states are of both spins, and are converged to about 5%, except beside narrow peaks and in dips. Those at the Fermi level are averaged over about 0.1 eV, so beside a steep edge they take in its tail.", "The rest of the states lies in shells that aren't named, such as most elements' outer s, or in no orbital, as between the atoms. Most metals' empty p shells aren't projected on, so their neighbours' counts and shares take in part of that weight.", "These states are calculated without spin–orbit coupling, which would split Pt 5d and Ta 5d.", "The remaining notes are on the crystal's structure and ground state.", "r²SCAN can give a metal moments that are too large, or that the real one lacks, and can choose the wrong order."], "values": {"filled_shells": {"Ta 5d": {"electrons_per_atom": 4.1, "centre_eV": -2.68, "lower_mark_eV": -5.5, "upper_mark_eV": -0.8}, "V 3d": {"electrons_per_atom": 3.9, "centre_eV": -1.72, "lower_mark_eV": -4.7, "upper_mark_eV": -0.4}, "Pt 5d": {"electrons_per_atom": 8.7, "centre_eV": -4.72, "lower_mark_eV": -5.6, "upper_mark_eV": -2.7}}, "states_at_the_fermi_level_per_eV_per_atom": 0.86, "mean_states_per_eV_per_atom_in_ranges_from_the_fermi_level": {"−1.5 to 0 eV": 1.01, "−0.3 to 0 eV": 0.64, "0 to 0.3 eV": 0.88, "0 to 1.5 eV": 0.95}, "shares_at_the_fermi_level_percent": {"V 3d": 67, "Ta 5d": 14, "Pt 5d": 9, "the rest": 10}, "states_at_the_fermi_level_per_eV_per_atom_of_its_element": {"Ta 5d": 0.49, "V 3d": 1.15, "Pt 5d": 0.3}}, "structure": {"cell": {"a": 4.92, "b": 7.016, "c": 6.987}, "sites": [["Ta", "4b", 0.25, 0.1288, 0], ["V", "4a", 0, 0, 0.3823], ["V", "4b", 0.25, 0.3808, 0.2499], ["Pt", "4b", 0.25, 0.2491, 0.6264]], "relaxed_in": "r²SCAN", "starting_structure": "a calculated one from the Open Quantum Materials Database"}, "ground_state": {"method": "r²SCAN", "program": "our DFT code", "energy_above_hull_meV_per_atom": 7, "magnetic_order": "antiferromagnetic"}, "notes_on_the_results": {"notes": ["Within 1.5 eV of the Fermi level the density of states, per eV and atom and averaged over about 0.1 eV, is highest (1.57) at −1.45 eV. It stays above half of that from −2.18 to −0.83 eV, which reaches beyond those 1.5 eV. Within 1.5 eV of the Fermi level it is lowest (0.55) at +1.15 eV."]}, "run_times": {"this_property": ["Our DFT code, r²SCAN single point with density of states (8 atoms, 7×7×7 k-mesh, 2,366-point k-mesh for the density of states, spin-polarised): 2.3 min on 16 vCPUs (AMD EPYC)."]}}